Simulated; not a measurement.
{"formula": "Nb6CoRu", "space_group": "Pm-3", "property": "magnetic ground state among collinear orders", "method": {"name": "r²SCAN", "program": "dft", "known_error": "On metals of V to Ni other than oxides and halides in our tests, it told rightly whether a magnet has a net moment or is an antiferromagnet in 82 of 96, made strong magnets' net moments 14% too large on average, and gave moments to 13 of 22 that have no magnetic order. Its competing phases and elements may have used any of our builds. Put on one zero, their energies agreed within 0.13 meV per atom in nine of ten, but about one magnetic run in fifty ended in another state."}, "notes": ["The moments are spins alone, and a site's is that within a sphere whose radius is about 0.4 of its atom's shortest bond.", "r²SCAN puts the magnetic metals Cr, Fe and Co too low in energy beside many of their compounds, so one that has been made can seem unstable, most of all where that element is among its competing phases.", "Plain r²SCAN's moments in the antiferromagnetic metals that we tested were about right where the measured ones are large, but 1 to 2 μB too high where those are about 2 μB or less. Plain r²SCAN also gives moments, small or large, to many metals that have no magnetic order."], "caution": "Some of these results are doubtful; see the notes after them.", "values": {"magnetic_order": "antiferromagnetic", "kind_of_order_is_decided_in_this_method": true, "net_moment_μB_per_formula_unit": 0.0, "site_moments_μB": {"Co": [1.52, -1.52]}, "list_of_orders": [{"order": "the ground state's order (spins opposed in 2/3 of the Co–Co pairs at 5.11 Å)", "energy_meV_per_magnetic_atom": -47}, {"order": "spins opposed in all of the Co–Co pairs at 5.11 Å", "energy_meV_per_magnetic_atom": -43}, {"order": "spins opposed in 1/3 of the Co–Co pairs at 5.11 Å", "energy_meV_per_magnetic_atom": -0.6}, {"order": "parallel spins", "energy_meV_per_magnetic_atom": 0}]}, "structure": {"cell": {"a": 5.11}, "sites": [["Nb", "6f", 0.25, 0, 0.5], ["Co", "1a", 0, 0, 0], ["Ru", "1b", 0.5, 0.5, 0.5]], "relaxed_in": "r²SCAN", "starting_structure": "a guess, made by putting other elements into a structure that a learned potential had relaxed, and scaling its cell"}, "ground_state": {"method": "r²SCAN", "program": "dft", "energy_above_hull_meV_per_atom": 41}, "notes_on_the_results": {"notes": ["By their coarse meshes of k-points, the list's energies can be several meV off.", "Spins are opposed in 2/3 of the Co–Co pairs at 5.11 Å and in 2/3 at 7.23 Å. The spins form alternating (110) layers, 3.6 Å apart.", "This is the lowest state found from five collinear starts. The list's distances and energies, per Co, are from rougher runs with fewer k-points, on the structure relaxed from parallel spins. With the two compared states relaxed and with the full k-points, this state lies 44 meV per Co below parallel spins. The list leaves out the state without moments, which lies at +48."]}}